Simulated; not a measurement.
{"formula": "Ga2CrVO6", "space_group": "R3", "property": "surface energy and band edges", "of": {"face": "(1 0 -1 4)", "terminations": ["2 O, with 2 Ga at 0.34 Å beneath it as cut", "2 O, with 2 O at 0.80 Å and CrV at 1.05 Å beneath it as cut"]}, "method": {"name": "r²SCAN+U (U = 1 eV on Cr and 1 eV on V) on a slab", "program": "dft"}, "notes": ["The slab's two sides differ, so its energy and stress are their means, and any pair of numbers is in the order of the terminations.", "With a U, the d or f electrons at a face may have several states, and no other was sought.", "The slab is bare and stoichiometric. A learned potential (PET-OMat) chose its cut.", "The remaining notes are on the crystal's structure and ground state.", "In our tests on oxides, the gap in r²SCAN with a U missed measured ones by 0.5 eV on average, and was about as often too wide as too narrow.", "r²SCAN+U can choose the wrong magnetic order, or give one to a crystal that really has none."], "caution": "Some of these results are doubtful; see the notes after them.", "structure": {"cell": {"a": 5.021, "c": 13.543}, "sites": [["Ga", "3a", 0, 0, 0], ["Ga", "3a", 0, 0, 0.4977], ["Cr", "3a", 0, 0, 0.7038], ["V", "3a", 0, 0, 0.2074], ["O", "9b", 0.0012, 0.3055, 0.1064], ["O", "9b", 0.0053, 0.7001, 0.6073]], "relaxed_in": "r²SCAN+U (U = 1 eV on Cr and 1 eV on V)", "starting_structure": "a calculated one from the Alexandria database", "slab": {"atoms": 60, "thickness_A": 16.0, "surface_cell": {"a": 5.02, "b": 7.35, "gamma": 90.0}}}, "values": {"mean_surface_energy_J_per_m2": null, "ionisation_energy_eV": null, "electron_affinity_eV": null}, "ground_state": {"method": "r²SCAN+U", "program": "dft", "energy_above_hull_meV_per_atom": 33, "magnetic_order": "ferromagnetic"}, "notes_on_the_results": {"notes": ["Those differ slightly, which adds to the error of any difference between the runs, and can by itself fail a check.", "As cut, the slab has an electric field inside, from a polar cut or from charge that passes between its sides, and it wasn't relaxed. Another termination of this face needn't have one. Such a field tilts a slab's levels, and makes its energy depend on its thickness. So its figures are unreliable, and none is given as a value.", "The cut breaks 10.8 Ga–O (2.10 to 2.12 Å), 5.4 Cr–O (1.99 to 2.00 Å) and 5.4 V–O (1.99 to 2.05 Å) bonds per nm², for the two new faces together."], "on_the_method": {"known_error": "None applies, since it gives no value."}}, "run_times": {"this_property": ["The learned potential PET-OMat, first guess at the structure, which DFT may not use (10 atoms): 11 s on 4 vCPUs (Intel Xeon).", "The learned potential PET-OMat, screening and relaxations of candidate slabs, 5 runs (at most 96 atoms): from 35 s (1 face) to 2.6 min (14 faces) on 16 vCPUs, summing to 8.1 min.", "r²SCAN+U single point, 19 runs (spin-polarised): from 47 s (50 atoms, 9 k-points, cell with vacuum) to 45 min (50 atoms, 121 k-points, cell with vacuum) on 16 vCPUs, summing to 2.3 h.", "r²SCAN+U single point, 5 runs (10 atoms, spin-polarised): from 28 s (108 k-points) to 49 s (112 k-points) on 4 vCPUs (Intel Xeon), summing to 3.2 min.", "r²SCAN+U single point (50 atoms, 121 k-points, spin-polarised, cell with vacuum): 1.7 h on 32 vCPUs (Intel Xeon).", "r²SCAN+U relaxation in a fixed cell, 7 runs (spin-polarised): from 17 s (10 atoms, 96 k-points, 5 steps) to 3.1 min (50 atoms, 9 k-points, cell with vacuum, 8 steps) on 16 vCPUs, summing to 10 min.", "r²SCAN+U single point with band energies (70 atoms, 24 k-points, bands at 29 k-points, spin-polarised, cell with vacuum): 6.0 min on 16 vCPUs (Intel Xeon).", "r²SCAN+U single point with band energies (10 atoms, 4×4×4 k-mesh, bands at 1 k-point, spin-polarised): 19 s on 4 vCPUs (Intel Xeon).", "HSE06 single point with band energies (10 atoms, 4×4×4 k-mesh, bands at 1 k-point, spin-polarised): 35 s on 16 vCPUs (AMD EPYC).", "HSE06 single point (50 atoms, 9 k-points, spin-polarised, cell with vacuum): 1.8 h on 16 vCPUs (Intel Xeon).", "Together these used 126 vCPU-hours.", "These runs were for 6 cuts of its faces together."]}}